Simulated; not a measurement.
{"formula": "C12H15BN2", "space_group": "P2_1/m", "property": "relaxed structure and formation energy", "method": {"name": "r²SCAN+rVV10", "program": "dft", "known_error": "On molecular and organic crystals with hydrogen in our tests, none with a Hubbard U, it put 14 formation energies 0.1 eV per atom below their measured enthalpies, and made volumes 5% too small, on average. Its competing phases and elements may have used any of our builds. Put on one zero, their energies agreed within 0.13 meV per atom in nine of ten, but about one magnetic run in fifty ended in another state."}, "notes": ["The hull is built from a list of measured and predicted phases of these elements, in the same method. Most of those were relaxed by a learned potential and then loosely by DFT, which in a few left the potential's cell as it was.", "The formation energy leaves out zero-point energy, which matters with so much hydrogen, and in our tests those of compounds rich in N–H bonds lay 0.06 to 0.19 eV per atom below their measured enthalpies.", "The cohesive energy is relative to free atoms, and not to free molecules.", "An organic compound can lie far above the hull and still keep, since its bonds change only over high barriers.", "The groups are judged by their atoms' distances, and leave out bonds to metals.", "A label such as C1 counts that element's sites, in the structure's order.", "The formation energy is relative to graphite, H₂ molecules, α-rhombohedral B and N₂ molecules.", "Our list of phases has no other structure of this formula, so none was compared.", "In a crystal of molecules, the gap in r²SCAN+rVV10 was typically 35 to 45% narrower than by G₀W₀ in our tests."], "values": {"formation_energy_eV_per_atom": -0.049, "energy_above_hull_meV_per_atom": 222, "cohesive_energy_eV_per_atom": 4.83, "band_gap_eV": 3.17, "gap_is_direct": false, "least_direct_gap_eV": 3.26, "density_g_per_cm3": 1.24, "volume_Å3_per_atom": 8.85, "magnetic_order": "none", "covalent_groups_of_non_metals_per_formula_unit": {"C12H15BN2": 1}, "dimensions_of_bonding": 0, "is_polar": false, "nearest_neighbours_Å": {"H–N": 1.06, "C–H": 1.08, "C–N": 1.34, "C–B": 1.62}, "neighbours": {"C1 and C9": "1 N at 1.35 to 1.36 Å, 1 C at 1.40 to 1.41 Å (N–C–C 116 to 118°) and 1 B at 1.62 to 1.63 Å", "C2, C3, C5, C6, C7 and C8": "1 H at 1.08 Å and 2 C at 1.37 to 1.41 Å (C–C–C 118 to 121°)", "C4 and C10": "1 H at 1.08 to 1.09 Å, 1 N at 1.34 Å and 1 C at 1.37 to 1.38 Å (N–C–C 120 to 123°)", "C11": "3 H at 1.10 Å and 1 B at 1.64 Å", "H1": "1 N at 1.06 Å, facing 1 N at 1.66 Å (N–H···N 148°)", "H2, H3, H4, H5, H6, H7, H8, H9, H10, H11 and H12": "1 C at 1.08 to 1.10 Å", "B": "4 C (1 at 1.62, 1 at 1.63 and 2 at 1.64 Å)", "N1": "2 C at 1.34 and 1.36 Å (121° apart)", "N2": "1 H at 1.06 Å and 2 C at 1.34 and 1.35 Å (C–N–C 125°)"}, "lowest_mixture_of_other_formulas": [{"formula": "CH4", "space_group": "I-43m", "share_of_atoms": 0.5, "formation_energy_eV_per_atom": -0.258, "structure_is_from": "the Materials Project"}, {"formula": "C", "share_of_atoms": 0.3}, {"formula": "NH3", "space_group": "P2_13", "share_of_atoms": 0.133, "formation_energy_eV_per_atom": -0.365, "structure_is_from": "the Materials Project"}, {"formula": "BN", "space_group": "P6_3/mmc", "share_of_atoms": 0.067, "formation_energy_eV_per_atom": -1.409, "structure_is_from": "the Materials Project"}], "energy_above_that_mixture_meV_per_atom": 222}, "structure": {"cell": {"a": 8.524, "b": 6.852, "c": 9.196, "beta": 98.68}, "sites": [["C", "2e", 0.0058, 0.25, 0.2218], ["C", "2e", 0.0528, 0.25, 0.375], ["C", "2e", 0.2114, 0.25, 0.436], ["C", "2e", 0.274, 0.25, 0.1932], ["C", "2e", 0.326, 0.25, 0.3432], ["C", "2e", 0.613, 0.25, 0.7405], ["C", "2e", 0.6343, 0.25, 0.8923], ["C", "2e", 0.7445, 0.25, 0.6666], ["C", "2e", 0.7863, 0.25, 0.9751], ["C", "2e", 0.8928, 0.25, 0.7491], ["C", "4f", 0.2683, 0.5557, 0.7908], ["H", "2e", 0.0206, 0.25, 0.9651], ["H", "2e", 0.2454, 0.25, 0.5545], ["H", "2e", 0.3582, 0.25, 0.1154], ["H", "2e", 0.452, 0.25, 0.3846], ["H", "2e", 0.494, 0.25, 0.6792], ["H", "2e", 0.5321, 0.25, 0.9494], ["H", "2e", 0.7315, 0.25, 0.5478], ["H", "2e", 1.0019, 0.25, 0.7024], ["H", "2e", 0.9619, 0.25, 0.4458], ["H", "4f", 0.2255, 0.0819, 0.8316], ["H", "4f", 0.2499, 0.5472, 0.6704], ["H", "4f", 0.3968, 0.5591, 0.8265], ["B", "2e", 0.8184, 0.25, 0.1529], ["N", "2e", 0.1207, 0.25, 0.1346], ["N", "2e", 0.9082, 0.25, 0.8966]], "relaxed_in": "r²SCAN+rVV10", "before_relaxation": {"source": "a measured one from the Crystallography Open Database", "space_group": "P2_1/m", "cell": {"a": 8.836, "b": 7.183, "c": 9.279, "beta": 99.81}, "sites": [["C", "2e", 0.003, 0.25, 0.2182], ["C", "2e", 0.0578, 0.25, 0.369], ["C", "2e", 0.2109, 0.25, 0.424], ["C", "2e", 0.2592, 0.25, 0.1853], ["C", "2e", 0.3147, 0.25, 0.3302], ["C", "2e", 0.6112, 0.25, 0.7436], ["C", "2e", 0.6363, 0.25, 0.8925], ["C", "2e", 0.7338, 0.25, 0.6703], ["C", "2e", 0.7836, 0.25, 0.9744], ["C", "2e", 0.8758, 0.25, 0.7495], ["C", "4f", 0.259, 0.5628, 0.7914], ["H", "2e", 0.0067, 0.25, 0.9712], ["H", "2e", 0.2446, 0.25, 0.5246], ["H", "2e", 0.3289, 0.25, 0.1207], ["H", "2e", 0.4199, 0.25, 0.3649], ["H", "2e", 0.5114, 0.25, 0.6917], ["H", "2e", 0.5524, 0.25, 0.9409], ["H", "2e", 0.7187, 0.25, 0.5687], ["H", "2e", 0.9602, 0.25, 0.7018], ["H", "2e", 0.9877, 0.25, 0.4333], ["H", "4f", 0.2162, 0.0455, 0.8298], ["H", "4f", 0.239, 0.5583, 0.6865], ["H", "4f", 0.3678, 0.5659, 0.8252], ["B", "2e", 0.8196, 0.25, 0.1529], ["N", "2e", 0.1089, 0.25, 0.1297], ["N", "2e", 0.8983, 0.25, 0.896]]}}, "measured": ["Measured at 295 K: a = 8.836 Å, b = 7.183 Å, c = 9.279 Å and β = 99.81° (Inorganic Chemistry, 1996; COD 4324043). The relaxed volume is 8.5% smaller. In the measured cell, the relaxed fractional coordinates put every atom but H within 0.16 Å of its measured place, and every H within 0.37 Å. A measured place of H is often rough, above all where it was found with X-rays, which hardly see H and put it too near the atom that it is bonded to."], "notes_on_the_results": {"notes": ["DFT reaches this structure both by itself and after a learned potential has taken the relaxation's first steps. No distortion of lower symmetry was looked for, except any that an order of spins or orbitals brings, so the crystal may be unstable against one.", "Its volume ends 9% smaller than in the measured structure from which it began. The calculation leaves out thermal and zero-point expansion.", "The strongest bonds, judged by their lengths, form separate C₁₂H₁₅BN₂ groups, and the shortest contact between those is H–H at 2.25 Å. Between atoms other than H it is N–N at 3.44 Å.", "No moments survive from a start with parallel spins.", "The band gap is indirect, from the zone-boundary point k = (0.5, 0, −0.5) to Γ. The least direct gap lies at a point near k = (0.31, 0, −0.33). Here k is in the reciprocal axes of the conventional cell."]}, "run_times": {"relaxation_and_ground_state": ["The learned potential PET-MAD, first guess at the structure, which DFT may not use (60 atoms): 22 s on 4 vCPUs (Intel Xeon).", "r²SCAN+rVV10 single point, 2 runs (60 atoms, 16 k-points, spin-polarised): 10 to 17 s each on 16 vCPUs (Intel Xeon).", "r²SCAN+rVV10 relaxation, 4 runs (60 atoms): from 10 s (12 k-points, 4 steps) to 34 s (16 k-points, 10 steps) on 16 vCPUs, summing to 76 s.", "r²SCAN+rVV10 single point with band energies, 3 runs (60 atoms, 24 k-points): from 14 s (bands at 11 k-points) to 23 s (bands at 22 k-points) on 16 vCPUs (Intel Xeon), summing to 56 s.", "Together these used 44 vCPU-minutes."]}}